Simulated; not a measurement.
{"formula": "La3Cu2Al2", "space_group": "Immm", "property": "plasma frequency and Fermi velocity", "method": {"name": "r²SCAN", "program": "The DFT code and BoltzTraP2 26.3.1", "known_error": "In our tests on 28 metals, its plasma frequencies missed the measured ones by 13% in the median and were mostly too high, most of all in the magnets Fe and FeSn, at 1.7 and 2.6 times the measured."}, "notes": ["BoltzTraP2 interpolated the bands from 554 irreducible k-points. The sums over the Fermi surface are at 300 K, without spin–orbit coupling. The plasma frequency is Drude's, unscreened. All electrons are taken to have one mean free path λ, which isn't calculated. Correlations that make electrons heavier are left out."], "structure": {"cell": {"a": 3.832, "b": 4.554, "c": 20.001}, "sites": [["La", "2a", 0, 0, 0], ["La", "4j", 0.5, 0, 0.3116], ["Cu", "4i", 0, 0, 0.4352], ["Al", "4j", 0.5, 0, 0.1324]], "relaxed_in": "r²SCAN", "starting_structure": "a calculated one from the Alexandria database"}, "values": {"plasma_frequency_eV": 2.65, "rms_fermi_velocity_1e5_m_per_s": 3.12, "resistivity_times_mean_free_path_1e-16_ohm_m2": 23.2, "lowest_plasma_frequency_eV": 2.07, "highest_plasma_frequency_eV": 2.97, "resistivity_times_mean_free_path_along_best_axis_1e-16_ohm_m2": 18.8, "resistivity_times_mean_free_path_along_worst_axis_1e-16_ohm_m2": 35.4}, "ground_state": {"method": "r²SCAN", "program": "dft", "energy_above_hull_meV_per_atom": 79, "magnetic_order": "none"}, "notes_on_the_results": {"notes": ["The plasma frequency is 2.97 eV along a, 2.81 along b and 2.07 along c, with a root mean square of 2.65. On their own k-mesh, these sums have 0.69 states per eV and atom at the Fermi level.", "The resistivity times λ is 18.8 × 10⁻¹⁶ Ω m² along a, 20.8 along b and 35.4 along c, with a harmonic mean of 23.2."]}, "run_times": {"this_property": ["r²SCAN single point with band energies (7 atoms, 240 k-points, bands at 82 k-points): 31 s on 4 vCPUs (Intel Xeon).", "r²SCAN single point with band energies, 4 runs (7 atoms, 240 k-points): from 19 s to 25 s (both of those: bands at 320 k-points) on 16 vCPUs (Intel Xeon), summing to 85 s.", "BoltzTraP2, band interpolation and Boltzmann transport, 3 runs (7 atoms): from 3 s (6 bands, 82 irreducible k-points) to 4 s (7 bands, 554 irreducible k-points) on 4 vCPUs (AMD EPYC), summing to 10 s.", "Together these used 25 vCPU-minutes."]}}